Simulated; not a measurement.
{"fragment": "CH3CHI", "formula": "C2H4I", "covered_by": "dmpd*, 2 in the cell, or 1.3 a nm²", "abbreviations": {"dmpd": "2,4-dimethylpentadienyl, C7H11"}, "face": "Ru(0001)", "about": "Part of a network of reactions for the thermal atomic layer deposition of Ru on itself. The slab was cut from the crystal at rev-vdW-DF2's lattice (a = 2.711, c = 4.276 Å), and is 6.4 Å thick, with its lowest 50% of atoms held. In rev-vdW-DF2's tests of this slab with Cl, CO and an adatom, a finer k-mesh than the energies' moved an energy of adsorption by up to 0.01 eV (0.5%), a wider cell (where the site was the same) by 0.01 eV (0.6%), and more held layers by 0.07 eV (3.3%), where the percentages are of those energies' mean size.", "method": "Plane-wave PAW DFT in our DFT code. rev-vdW-DF2 made the structures and vibrations, from starts that learned potentials proposed, and r²SCAN+rVV10, optB88-vdW and RPBE are single points on those structures. optB88-vdW is close kin to rev-vdW-DF2, so their agreement shows little. RPBE has no dispersion, so it binds large fragments too weakly, to the slab and to each other. A star marks what is adsorbed. Energies are electronic, with no zero-point energy unless they say so. PET-MAD ran with D3 dispersion. The slab is Ru100, with its lowest 50 atoms held, in a cell of 1.59 nm² by 25 Å, with a dipole correction. Its k-mesh is 2×2 shifted for structures and 3×3 shifted for energies, which are extrapolated from a Gaussian smearing of 0.2 eV. Each energy had a search for lower electronic states. rev-vdW-DF2's also tested for a magnet, and the other methods have spin only where it found one. In a bond or a structure the slab's atoms are marked (s) and the layer's (l), and z is from the slab's highest atom under the layer alone. Atoms count as bonded within 1.22 times the sum of their covalent radii plus 0.1 Å, and hollows of different stacking aren't told apart. Wavenumbers are with the slab held still, so by the reduced mass the stretch of a bond to one of its atoms is too low, by up to about half where that atom is much the lighter. The layer is held still too, so the stretch of a heavy atom's bond to one of its light atoms can be several times too low. The layer's copies are spectators, and whatever the equation names is added to them. Every structure has that same count, which stay whole on the slab but are arranged anew, and its energy is taken against the layer alone, as its own search arranged it, which needn't be the lowest way. What is added can squeeze the spectators into the rest of a small cell, which can cost more than on a wide face at this coverage. Only a metal atom that is added, bare or in a complex, may bond to spectators, and not if one of its ligands is their like. Any other bond to one counts as another species, and so as another step. Whether such a layer would form, or last at a process's temperature, isn't tested here.", "the_layer_alone_in_rev-vdW-DF2": {"copies_by_their_bonds": {"C to 1 Ru (×3); C to 3 Ru (×2); H to 1 Ru": 2}}, "known_errors": ["Against 9 binding energies of H, O and small molecules on Ru, Rh and Ir, derived from measurements, the mean absolute error was 0.33 eV (29% of the mean size) in rev-vdW-DF2, 0.49 (43%) in r²SCAN+rVV10, 0.33 (29%) in optB88-vdW and 0.29 (25%) in RPBE. In rev-vdW-DF2, all of them were too strong. RPBE's error is mostly that of NH₃ and two alkanes, which it binds too weakly or not at all. In rev-vdW-DF2, 7 differences between them of over 0.2 eV (0.61 on average) were 25% off, and 100% had the right sign. So rev-vdW-DF2 missed our pass mark (0.2 eV and 25%, with differences under 50% off and 85% right in sign). Trends between faces are barely tested. No measured case had a halogen, a precursor or a large ligand, or was on Mo or a compound.", "That check is of clean faces. Among spectators only two values were checked, water's binding among O on Ru and CO's barrier to burning among O on Rh (with 0.44 of a layer, against the measured 0.5), and the mean absolute error was 0.18 eV (20% of the mean size) in rev-vdW-DF2, 0.33 (37%) in r²SCAN+rVV10, 0.18 (21%) in optB88-vdW and 0.27 (30%) in RPBE. These are too few for a pass.", "A lower arrangement may exist. A fragment that is no step's reactant has seldom had such a start.", "Of 161 random states and tops on covered faces, a search twice as long from another seed found one lower by over 0.1 eV for 29 (18%), by 1.12 eV at most, and only a higher one for 25. It found one for 1 of the 2 that had none.", "In 14 random cases with no spin in the narrower cells, VASP's r²SCAN+rVV10 gave the saddles' heights over their two ends within 0.008 eV of this program's on average (1.0% of their mean size), and 0.04 eV at worst."], "search": "The learned potential PET-MAD relaxed 73 starts, and then 32 changes to the lowest. Some were set aside, as it broke up (36 starts); a spectator broke up (3 starts). Another learned potential relaxed the lowest again. DFT relaxed 3 of the proposed structures.", "reaction": "2 CH4(g) + HI(g) → CH3CHI* + 2.5 H2(g)", "its_energy_eV": {"covered": {"rev-vdW-DF2": 0.51, "r²SCAN+rVV10": 0.54, "optB88-vdW": 0.45, "RPBE": 2.01, "range": "1.56 eV, 178% of their mean size (0.09 eV without RPBE)", "signs": "agree"}}, "in_rev-vdW-DF2": {"bonded": "C to 1 Ru; I to 3 Ru", "bonds_to_the_slab_Å": {"C5–Ru(s)": [2.09], "I7–Ru(s)": [2.71, 2.79, 3.15]}, "own_bonds_Å": {"C1–H2": 1.1, "C1–H3": 1.11, "C1–H4": 1.1, "C1–C5": 1.51, "C5–H6": 1.1, "C5–I7": 2.29}, "bader_charge_e": -0.17, "bader_charges_e": {"C1": 0.01, "H2": -0.01, "H3": 0.01, "H4": 0.0, "C5": -0.28, "H6": 0.02, "I7": 0.07}, "work_function_eV": {"the_layer_alone": 3.85, "with_it": 3.7}, "wavenumbers_cm-1": "55 61 74 105 177 240 267 312 439 893 907 980 1027 1201 1331 1393 1410 2868 2921 2937 2957", "to_the_nearest_spectators_Å": ["H3–H(l) 3.12", "I7–C(l) 3.31"], "structure_Å": "C1 0.00 0.00 2.83; H2 -0.15 0.18 3.91; H3 0.05 -1.10 2.68; H4 0.98 0.41 2.53; C5 -1.13 0.54 1.98; H6 -2.12 0.30 2.40; I7 -1.16 2.82 2.25; Ru(s) -1.08 0.72 -0.10; Ru(s) -2.45 3.16 -0.11; Ru(s) 0.28 3.14 -0.11; H(l) 0.99 -4.01 2.08; C(l) -0.61 6.08 2.00"}, "notes": ["So that value says nothing of the layer's effect, and isn't given."], "run_times": ["a search for a fragment's layers with the learned potential PET-MAD (244 atoms): 5,777 s on 16 vCPUs (AMD EPYC).", "anneals by molecular dynamics, and relaxations with a learned potential, and not DFT (136 atoms): 109 s on one shared H100.", "relaxations with a learned potential, and not DFT, 2 runs (136 to 143 atoms): 1 to 2 s each on one shared H100.", "rev-vdW-DF2 relaxation of a slab in our DFT code, 7 runs (136 to 143 atoms): 282 to 364 s each on 16 vCPUs (AMD EPYC, Intel Xeon).", "rev-vdW-DF2 single point on a slab in our DFT code, with a search for lower electronic states, 4 runs (136 to 143 atoms): 92 to 1,928 s each on 16 vCPUs (AMD EPYC, Intel Xeon).", "a search for a fragment's poses with the learned potential PET-MAD (107 atoms): 808 s on 16 vCPUs (AMD EPYC).", "a search for a fragment's poses among spectators with the learned potential PET-MAD (143 atoms): 586 s on 16 vCPUs (Intel Xeon).", "r²SCAN+rVV10 single point on a slab in our DFT code, with a search for lower electronic states, 2 runs (136 to 143 atoms): 372 to 489 s each on 16 vCPUs (AMD EPYC).", "optB88-vdW single point on a slab in our DFT code, with a search for lower electronic states, 2 runs (136 to 143 atoms): 145 to 231 s each on 16 vCPUs (AMD EPYC, Intel Xeon).", "RPBE single point on a slab in our DFT code, with a search for lower electronic states, 2 runs (136 to 143 atoms): 117 to 138 s each on 16 vCPUs (AMD EPYC, Intel Xeon).", "rev-vdW-DF2 force constants of an adsorbate by finite differences in our DFT code, 2 runs (143 atoms): 1,064 to 1,537 s each on 16 vCPUs (AMD EPYC, Intel Xeon)."]}